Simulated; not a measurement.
{"formula": "C4H14F4N2O2V", "space_group": "P-1", "property": "magnetic ground state among collinear orders", "method": {"name": "r²SCAN+rVV10", "program": "dft", "known_error": "On insulators without a U in our tests, it told rightly whether a magnet has a net moment or is an antiferromagnet in 124 of 135, missed measured ordered moments by 0.4 μB on average, and gave an order to 9 of 22 that really have none. Its competing phases and elements may have used any of our builds. Put on one zero, their energies agreed within 0.13 meV per atom in nine of ten, but about one magnetic run in fifty ended in another state."}, "notes": ["The moments are spins alone, and a site's is that within a sphere whose radius is about 0.4 of its atom's shortest bond.", "A label such as O1 counts that element's sites, in the structure's order.", "This is the lowest state found from 17 collinear starts.", "Without a U, the gap in r²SCAN+rVV10 of a compound with moments on an open d shell can be several times too narrow."], "caution": "Some of these results are doubtful; see the notes after them.", "structure": {"cell": {"a": 5.568, "b": 8.104, "c": 9.507, "alpha": 97.62, "beta": 99.17, "gamma": 103.74}, "sites": [["N", "2i", 0.0356, 0.2242, 0.4146], ["N", "2i", 0.072, 0.7467, 0.8853], ["H", "2i", 0.0177, 0.4688, 0.3719], ["H", "2i", 0.0495, 0.3711, 0.1109], ["H", "2i", 0.0572, 0.9932, 0.8482], ["H", "2i", 0.0875, 0.8937, 0.5832], ["H", "2i", 0.0795, 0.2845, 0.7955], ["H", "2i", 0.1416, 0.2762, 0.5174], ["H", "2i", 0.1811, 0.7986, 0.9894], ["H", "2i", 0.2086, 0.1243, 0.0923], ["H", "2i", 0.2441, 0.6466, 0.5636], ["H", "2i", 0.2718, 0.3891, 0.9371], ["H", "2i", 0.3094, 0.1044, 0.3566], ["H", "2i", 0.3534, 0.6339, 0.8268], ["H", "2i", 0.3506, 0.3234, 0.3304], ["H", "2i", 0.3836, 0.852, 0.8013], ["V", "2i", 0.4439, 0.7348, 0.2549], ["C", "2i", 0.0755, 0.1331, 0.1634], ["C", "2i", 0.1132, 0.6572, 0.6356], ["C", "2i", 0.2146, 0.1981, 0.3183], ["C", "2i", 0.2527, 0.725, 0.7895], ["O", "2i", 0.1966, 0.7352, 0.3252], ["O", "2i", 0.2316, 0.2846, 0.8645], ["F", "2i", 0.2821, 0.5417, 0.0939], ["F", "2i", 0.2982, 0.0815, 0.624], ["F", "2i", 0.4019, 0.8889, 0.1219], ["F", "2i", 0.4126, 0.4133, 0.6388]], "relaxed_in": "r²SCAN+rVV10", "starting_structure": "a measured one from the Crystallography Open Database"}, "values": {"magnetic_order": "ferromagnetic", "kind_of_order_is_decided_in_this_method": false, "net_moment_μB_per_formula_unit": 1.0, "magnetisation_T": 0.058, "site_moments_μB": {"V": 0.72, "O1": -0.1}}, "ground_state": {"method": "r²SCAN+rVV10", "program": "dft", "energy_above_hull_meV_per_atom": 85}, "notes_on_the_results": {"notes": ["The lowest orders that were compared lie within 1 meV per magnetic atom of each other, so in this method the crystal would order only below about 10 K, if at all, unless other pairs of spins couple more strongly.", "Its volume ends 6% smaller than in the measured structure from which it began. The calculation leaves out thermal and zero-point expansion.", "The magnetic order is undecided, since the lowest states are too close to rank with confidence. One of them has opposed spins and no net moment, and the values are for another."]}}